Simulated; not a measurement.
{"film": "amorphous In–Ga oxide (In:Ga = 1:5)", "defect": "an oxygen vacancy", "method": "Plane-wave PAW DFT in VASP 6.6.1, with the potentials In_d, Ga_d_GW, Zn, O and H, at 450 eV, in a periodic amorphous cell of about 72 metal atoms, made self-consistent at the one k-point (¼, ¼, ¼). Each run begins with a rough one in PBEsol, which in a charged cell gives a BRMIX warning, as it starts from neutral atoms. Every run is a single point at a structure that r²SCAN relaxed in our DFT code, in a cell that a learned potential had quenched. A defect's structure is a minimum from a search about one site. It needn't be the lowest there, nor its charge the stable one. The cell has one defect for about 100 O, and a uniform background cancels any charge. Its O are matched to the perfect film's by the least movement, which also names any vacant site, and a distance from the defect is from the nearest of that site and its H. r²SCAN and LAK are meta-GGAs, and HSE06 is a screened hybrid. A quadrupole coupling, as NMR sees it, is C_Q = eQV_zz/h, where V_zz is the largest principal value in size of the electric field gradient at the nucleus, with the atoms at rest and no spin. η is that tensor's asymmetry, from 0 to 1, and near 1 the sign of C_Q means little. Q is 2.85783 for ²H, −25.58 for ¹⁷O, 772 for ¹¹⁵In, 107 for ⁷¹Ga and 122 for ⁶⁷Zn, in mb (Pyykkö, Mol. Phys. 116, 1328, 2018), the last good to 8%. The cores are frozen, so their polarisation is left out. The atoms described are any H, any hydroxyl's O, the nearest metal to any H on metal and, where electrons are trapped, the nearby metal or pair of metals whose spheres gain most s electrons in r²SCAN. Beside an H, those must also match the metals that hold the electrons in our DFT code. If that leaves no O or no metal, the most changed one is added, which is that within 4 Å whose 1s level the defect moves most, up or down. In, Ga and Zn count as bonded to O within 2.65, 2.35 and 2.5 Å, and to H within 2.45, 2.2 and 2.25, and H to O within 1.3.", "film's_making": "The film is modelled by 8 cubic, periodic and stoichiometric cells of 180 atoms, with no surface and no hydrogen of their own. A learned potential cooled each from a melt, at 10 K/ps from 1,900 to 700 K, at no pressure. r²SCAN relaxed the cells to zero pressure, though a cube keeps a shear stress of about 1 GPa, and aged them: it put a vacancy (neutral, and +2) or a proton at each O, or a hydride beside each metal atom, relaxed, undid that and relaxed again, and kept any form that was over 0.04 eV lower with no O–O or metal–metal bond. A wider search can still find lower ones. A sputtered or ALD film isn't made so, and its structure may differ.", "known_errors": "Against PySCF's r²SCAN with all electrons in 11 small molecules, the gradients at In, Ga and Zn were on average 10 to 12% too small with the usual potentials, and 2 to 4% with semicore ones, which free the next s and p shells. With either they were about 4% too small at O, and 3% too large at H. In four cells of amorphous InGaZnO₄, semicore potentials raised In's by 10%, Ga's by 9% and Zn's by 4%. No value here is corrected for that. In five defects' cells with the usual potentials, a cutoff of 600 eV or four k-points moved an element's in r²SCAN by under 1% on average. No larger cell was tried, and no second code has repeated a film.", "lab_check": "Against seven measured couplings of Zn, Ga and O in crystalline oxides and hydroxides, r²SCAN's median miss was 20%, which misses our bar of 15%, LAK's 20% and HSE06's 18%. r²SCAN's were 20 to 26% too small at three Ga, 43% at the one Zn, and up to 17% too large at three O. With semicore potentials, which we tried afterwards, its median miss was 18%. We found none at In or H, or in a film.", "series": "Quadrupole couplings: oxygen vacancies in amorphous In–Ga oxide (In:Ga = 1:5)", "cell": {"name": "cell 1, site 114", "atoms_with_no_defect": "In12 Ga60 O108", "side_Å": 12.97, "film's_density_g/cm³": 5.5}, "charge": "+2", "metals_about_the_vacant_site_in_the_perfect_film": "Ga3", "atoms_within_4_Å_of_the_defect_or_described_below,_by_their_numbers_in_this_cell,_xyz_in_Å": "the vacant site: 0.00 0.00 0.00; O 120: 1.29 0.75 0.79; Ga 36: 1.48 -0.26 -0.83; O 87: -0.01 -0.13 -1.92; Ga 38: 0.19 0.03 2.11; Ga 52: -1.46 0.88 -1.34; O 146: 1.01 -2.04 -0.58; Ga 12: -0.73 -1.90 -1.34; O 104: -2.19 -0.82 -0.76; O 108: -0.43 2.45 -1.21; O 114: -1.58 0.38 2.36; O 172: 0.30 -1.86 2.31; Ga 19: 1.54 2.72 0.49; O 92: -2.66 1.75 -0.08; O 142: -1.29 -3.22 -0.02; O 148: 2.11 2.51 -1.25; O 130: 3.10 -0.14 -1.63; O 99: 0.04 3.25 1.36; Ga 39: -0.23 -3.41 1.48; In 3: -3.61 0.42 1.18; O 147: 1.30 0.04 3.67", "about_this_form": ["A wider search in r²SCAN has since found a lower form at this site and charge."], "nuclei": [{"nucleus": "¹⁷O of atom 120", "is": "the most changed O within 4 Å", "neighbours_(and_how_many_O_each_metal_has)": "Ga at 1.87 Å (4 O), Ga at 1.93 Å (4 O), Ga at 2.01 Å (4 O)", "from_the_defect_Å": 1.69, "in_the_perfect_film": "Ga at 1.85 Å (4 O), Ga at 1.93 Å (5 O), Ga at 1.96 Å (5 O)", "moved_from_there_Å": 1.06, "in_the_perfect_film_in_r²SCAN": {"C_Q_MHz": 4.92, "η": 0.68}, "C_Q_MHz": {"r²SCAN": 5.96, "LAK": 5.6, "HSE06": 6.14}, "η": {"r²SCAN": 0.23, "LAK": 0.23, "HSE06": 0.23}}, {"nucleus": "⁷¹Ga of atom 38", "is": "the most changed metal within 4 Å", "neighbours": "O at 1.82, 1.87, 1.90 and 1.92 Å; nearest metal Ga at 2.80 Å", "from_the_defect_Å": 2.12, "in_the_perfect_film": "O at 1.89, 1.90, 1.96, 1.97 and 2.05 Å; nearest metal Ga at 2.89 Å", "moved_from_there_Å": 0.24, "in_the_perfect_film_in_r²SCAN": {"C_Q_MHz": 15.4, "η": 0.23}, "C_Q_MHz": {"r²SCAN": 22.3, "LAK": 22.3, "HSE06": 23.0}, "η": {"r²SCAN": 0.84, "LAK": 0.84, "HSE06": 0.85}}], "other_atoms_within_4_Å": {"columns": "the atom (and its neighbours), its distance from the defect in Å, C_Q in MHz in the perfect film in r²SCAN, the same here in r²SCAN, LAK and HSE06, and η here in r²SCAN", "rows": ["Ga 36 (4 O) 1.72 -22.8 -16.7 -16.7 -17.3 0.23", "O 87 (Ga3) 1.92 3.95 -2.71 -2.53 -2.82 0.88", "Ga 52 (5 O, was 6 O) 2.17 -18.7 21.9 21.9 22.7 0.34", "O 146 (InGa2) 2.35 5.60 3.95 3.67 4.14 0.60", "Ga 12 (5 O, was 4 O) 2.44 20.3 -9.1 -9.2 -9.6 0.46", "O 104 (Ga3) 2.46 5.53 3.87 3.59 4.08 0.78", "O 108 (InGa2) 2.77 5.53 4.12 3.92 4.27 0.63", "O 114 (InGa2) 2.87 5.20 5.75 5.28 5.97 0.85", "O 172 (Ga3) 2.98 5.42 6.03 5.58 6.26 0.04", "Ga 19 (4 O) 3.16 17.8 34.7 34.8 35.6 0.93", "O 92 (In2Ga2) 3.18 1.95 1.96 1.81 2.05 0.68", "O 142 (Ga3) 3.47 4.98 4.83 4.51 5.00 0.79", "O 148 (Ga3) 3.51 5.76 5.76 5.47 5.93 0.49", "O 130 (InGa2) 3.51 5.44 5.50 5.01 5.77 0.15", "O 99 (InGa2) 3.52 4.59 -5.04 -4.73 -5.25 0.77", "Ga 39 (4 O) 3.73 -15.0 -12.1 -12.0 -12.3 0.69", "In 3 (5 O) 3.82 -292 -288 -286 -302 0.70", "O 147 (Ga3) 3.90 3.70 5.03 4.78 5.12 0.19"]}, "run_times": ["r²SCAN ground state, with core levels and field gradients, in VASP, 2 runs (179 to 180 atoms): 571 to 590 s each on 16 vCPUs (Intel Xeon).", "LAK ground state, with core levels and field gradients, in VASP (179 atoms): 992 s on 16 vCPUs (AMD EPYC).", "HSE06 ground state, with core levels and field gradients, in VASP (179 atoms): 3,277 s on 16 vCPUs (Intel Xeon)."]}